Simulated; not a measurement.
{"title": "Ga(CH₃)₃(g) → Ga(CH₃)₂* + CH₃*, at two neighbouring atoms of a step's edge (bare Si and bare Si) on otherwise H-covered Si(001)-2×1 with unrebonded SB steps", "sort": "dissociative adsorption", "process": "epitaxy on Si from the vapour, or its doping, pretreatment or contamination", "equation": "Ga(CH₃)₃(g) → Ga(CH₃)₂* + CH₃*", "surface": "H-covered Si(001)-2×1 with unrebonded SB steps: a strip of the top layer, three dimers long, that repeats every eight surface spacings. The steps cross its dimer rows, and each atom of their edges keeps a dangling bond. Each dangling bond bears H, except at the reacting site. The site is two neighbouring atoms of a step's edge (Si and Si), which are bare. What it costs to uncover a site isn't counted. In the equation, * marks a group on the surface.", "molecules": ["trimethylgallium"], "series": [{"series": "dissociative adsorption, as the face changes (reaction: Ga(CH₃)₃(g) → Ga(CH₃)₂* + CH₃*; crystal: Si; cover of the other sites: H)", "what_changes": "the face", "here": "(001)-2×1 with unrebonded SB steps, at two neighbouring atoms of a step's edge (bare Si and bare Si)"}, {"series": "dissociative adsorption, as the reaction changes (crystal: Si; face: (001)-2×1 with unrebonded SB steps; cover of the other sites: H; at two neighbouring atoms of a step's edge (bare Si and bare Si))", "what_changes": "the reaction", "here": "Ga(CH₃)₃(g) → Ga(CH₃)₂* + CH₃*"}], "method": {"slab": "The slab has 7 atomic layers, and was built at the bulk's r²SCAN+rVV10 lattice constants. Its lowest two layers are held, as is the underside's ending of H. The top's reconstruction and cover were chosen, and weren't tested against others. For this record DFT relaxed all but the 128 held atoms of the slab's 302 (Si₂₀₄H₉₈), in a periodic cell of 15.37 by 30.75 Å at 90° (4.73 nm²) that is 27.5 Å high.", "dft": "Plane-wave PAW DFT in our DFT code, with a cutoff of 510 eV (around which the plane waves fade out), the single k-point (0.25, 0.25), Gaussian smearing of 0.02 eV and a dipole correction. Each gas is one molecule in a box, at the same cutoff. Structures were converged on r²SCAN+rVV10's own forces, to 0.03 eV/Å unless a doubt says otherwise, by our optimiser, in which a learned potential only chooses the next point. Each energy is then a single point with a search for lower electronic states, magnetic ones included. The values in HSE06-D3(BJ), rev-vdW-DF2 and RPBE are such single points on r²SCAN+rVV10's structures, and not those methods' own minima or saddles. RPBE has no dispersion term, so can put a state that dispersion binds, as it does a large adsorbed molecule, far too high.", "search": "Paths were searched with the potential PET-MAD (PET-MAD-S 1.6, learned from r²SCAN without spin), with D3(BJ) added. From 2 choices of reacting atoms it relaxed 297 poses with the bonds half made, tried to climb from 15 of them to saddles, and drove the bonds from 30 other starts, and found 30 paths, repeats included. DFT puts this surface lowest with parallel spins on its two bare atoms, but the potential knows no spin and searched on the closed shell's structure, so a radical's route could have been missed. One of the lowest paths was then tried in DFT. A path, or another reaction altogether, may exist.", "warnings": "The optimiser's points go through the program's interface for dynamics, which can warn of a trajectory's energy whenever the search jumps to an unrelated structure. A real change of electronic state at a given structure shows against its single point, and is then listed as a doubt."}, "known_errors": ["This sort of step missed our check against measurements. Against 3 measured activation energies of hydrides' and HCl's sticking on Si(001) and Ge(001), with zero-point terms added and the lowest of our mechanisms for each, r²SCAN+rVV10 was off by 0.33 eV on average (98% of their mean size), and too low in each. On the same structures the error was 0.26 eV (77%) in HSE06-D3(BJ), 0.21 eV (62%) in rev-vdW-DF2, 0.19 eV (57%) in RPBE. An apparent activation energy of sticking is only a rough measure of the saddle's energy from the gas.", "In 94 random steps of this kind, a second search with two to four times the tries found a path more than 0.1 eV lower, or one with no barrier, in 6, where barriers averaged 1.0 eV. Six slower ones hadn't ended, and neither search can find a mechanism that wasn't among its routes.", "On our structures, mostly of non-metals, VASP's single points repeated 133 of r²SCAN+rVV10's barriers to 0.008 eV on average (1% of their mean size), and 159 reaction energies to 0.012 eV (1%). A finer k-mesh moved such values by under 0.01 eV on average (under 1%), and by 0.17 eV at most.", "Energies are electronic ones, extrapolated to no smearing, with no zero-point, thermal or entropy terms and no spin–orbit coupling. They hold for this slab and coverage, and the slab's size wasn't varied for this case."], "doubts": ["Some of these results are doubtful; see the notes after them."], "reacting_bonds": {"where_the_product's_search_began": "Ga(CH₃)₂ goes to a surface Si atom and CH₃ to the other", "bonds_to_form": ["Ga303–Si27", "C304–Si28"], "bonds_to_break": ["Ga303–C304"]}, "outcome": "No path for this step was found, so the barrier is unknown. One search ended thus: “The path has a hump, at which no saddle was found.” The product is the lowest that a separate search with the potential found, relaxed by DFT.", "values": [{"quantity": "barrier", "definition": "No path was found.", "eV": null}, {"quantity": "adsorption energy", "definition": "The energy of the adsorbed complex less that of the reactants apart. It's negative where the gas binds, before it reacts. Only places near the reacting sites were searched.", "eV": {"r²SCAN+rVV10": -0.47, "HSE06-D3(BJ)": -0.59, "rev-vdW-DF2": -0.44, "RPBE": 0.5}, "agreement": "The slab's 3 methods with dispersion agree on the sign, and span 0.15 eV, or 32% of r²SCAN+rVV10's value. RPBE, without dispersion, has the opposite sign to r²SCAN+rVV10."}, {"quantity": "reaction energy", "definition": "The energy of the surface after the step less that of the reactants apart. It's negative where the step releases energy.", "eV": {"r²SCAN+rVV10": -2.89, "HSE06-D3(BJ)": -3.06, "rev-vdW-DF2": -2.86, "RPBE": -1.76}, "agreement": "The slab's 3 methods with dispersion agree on the sign, and span 0.20 eV, or 7% of r²SCAN+rVV10's value. RPBE, without dispersion, has the same sign as r²SCAN+rVV10."}], "states": {"about": "All of these are r²SCAN+rVV10's, unless a key names another method. An atom's number is its place in the cell, and a bonded neighbour is any atom within about 1.3 times the sum of the covalent radii, which at a saddle can be a mere contact. Energies count from the surface before the step, with any arriving gas far away. Stiff vibrations are the harmonic ones above 1300 cm⁻¹, of the atoms around the reacting bonds alone. Bader's charges are left out where their basins were doubtful, and on a slab with covalent bonds between like atoms, where their signs can mislead. Löwdin's are on another scale, and are too positive by the electrons that their orbitals miss, as their mean shows. Atoms' moments are Hirshfeld's. A slab's gap and edges are those of the whole thin slab at its k-points, surface states and underside included, so they aren't the material's own. Those points omit Γ, so they can overstate even the slab's gap, and serve only to compare states. Where a molecule has no bound empty level, its LUMO is a state of its box. The dipole is the whole cell's, and is positive where its positive end is on top.", "in_order": [{"state": "the surface before the step", "is": "a minimum", "bonded_neighbours_Å": {"Si27": "Si59 2.32, Si3 2.34, Si58 2.35", "Si28": "Si59 2.32, Si4 2.34, Si60 2.35"}, "loewdin_charges_e": {"Si27": 0.01, "Si28": 0.01, "mean of all atoms": 0.04}, "moments_muB": {"cell": -2.0, "Si27": -0.59, "Si28": -0.59}, "gap_eV": {"r²SCAN+rVV10": 1.11, "HSE06-D3(BJ)": 1.45}, "band_edges_from_the_vacuum_eV": {"r²SCAN+rVV10": {"highest_filled": -5.06, "lowest_empty": -3.95}, "HSE06-D3(BJ)": {"highest_filled": -5.25, "lowest_empty": -3.8}}, "dipole_e_Å": 0.43}, {"state": "the arriving gas", "is": "a molecule of GaC₃H₉", "lengths_Å": {"Ga303–C304": 1.96}, "stiff_vibrations_per_cm": [1447, 1454, 3019, 3089, 3118], "bonded_neighbours_Å": {"Ga303": "C308 1.96, C304 1.96, C312 1.96", "C304": "H306 1.09, H307 1.09, H305 1.09, Ga303 1.96"}, "loewdin_charges_e": {"Ga303": 0.96, "C304": -0.8, "mean of all atoms": 0.03}, "homo_lumo_gap_eV": {"r²SCAN+rVV10": 5.45, "HSE06-D3(BJ)": 6.18}}, {"state": "the adsorbed complex", "is": "a minimum off the path, the lowest that was found with the gas whole, which may lie at another site", "energy_eV": -0.47, "lengths_Å": {"Ga303–C304": 1.97, "Ga303–Si27": 3.11, "Ga303–Si3": 3.64}, "stiff_vibrations_per_cm": [1433, 1441, 3001, 3077, 3110], "bonded_neighbours_Å": {"Si3": "H271 1.49, Si27 2.35, Si31 2.35, Si4 2.40", "Si27": "Si59 2.34, Si3 2.35, Si58 2.36", "Ga303": "C312 1.97, C304 1.97, C308 1.97", "C304": "H306 1.09, H307 1.09, H305 1.10, Ga303 1.97"}, "loewdin_charges_e": {"Si3": 0.17, "Si27": 0.04, "Ga303": 0.78, "C304": -0.76, "mean of all atoms": 0.04}, "moments_muB": {"cell": -2.0, "Si28": -0.57, "Si27": -0.48}, "gap_eV": {"r²SCAN+rVV10": 0.89, "HSE06-D3(BJ)": 1.22}, "dipole_e_Å": 0.36}, {"state": "the surface after the step", "is": "a minimum", "energy_eV": -2.89, "lengths_Å": {"Ga303–Si27": 2.42, "C304–Si28": 1.89, "Ga303–C304": 4.25}, "stiff_vibrations_per_cm": [1442, 1445, 3024, 3101, 3143], "bonded_neighbours_Å": {"Si27": "Si59 2.35, Si3 2.37, Si58 2.38, Ga303 2.42", "Si28": "C304 1.89, Si4 2.35, Si59 2.35, Si60 2.36", "Ga303": "C308 1.96, C312 1.97, Si27 2.42", "C304": "H306 1.09, H305 1.09, H307 1.09, Si28 1.89"}, "loewdin_charges_e": {"Si27": -0.07, "Si28": 0.34, "Ga303": 0.62, "C304": -0.71, "mean of all atoms": 0.04}, "gap_eV": {"r²SCAN+rVV10": 1.96, "HSE06-D3(BJ)": 2.42}, "band_edges_from_the_vacuum_eV": {"r²SCAN+rVV10": {"highest_filled": -5.34, "lowest_empty": -3.38}, "HSE06-D3(BJ)": {"highest_filled": -5.6, "lowest_empty": -3.18}}, "dipole_e_Å": 0.55}]}, "structures": {"about": "Positions in Å of the reacting groups and the atoms that hold them, with the vacuum along +z. The slab is periodic in its plane, so two bonded atoms may be printed a cell apart. The minima and saddles are r²SCAN+rVV10's.", "the surface before the step": "Si3 8.40 15.38 15.01; Si4 10.81 15.39 15.01; Si27 7.76 13.52 13.74; Si28 11.46 13.53 13.73; Si58 5.76 13.47 12.50; Si59 9.61 13.37 12.34; Si60 13.46 13.47 12.50", "the surface after the step": "Si3 8.40 15.38 14.97; Si4 10.81 15.42 14.97; Si27 7.77 13.39 13.85; Si28 11.52 13.50 13.81; Si58 5.80 13.48 12.52; Si59 9.63 13.35 12.41; Si60 13.46 13.52 12.47; Ga303 7.59 11.92 15.76; C304 11.77 12.09 15.03; H305 12.53 11.40 14.66; H306 10.86 11.53 15.21; H307 12.13 12.49 15.99; C308 5.81 11.38 16.37; H309 5.90 10.68 17.20; H310 5.27 12.27 16.73; H311 5.21 10.94 15.58; C312 9.04 11.69 17.07; H313 9.76 12.50 17.06; H314 8.57 11.63 18.06; H315 9.58 10.76 16.91"}, "notes_on_the_results": {"doubts": ["The program warned of the electronic state or energy of the adsorbed complex (changed order)."]}, "run_times": ["relaxations with the learned potential PET-MAD and D3(BJ) (302 atoms): 51 s on 8 vCPUs (AMD EPYC).", "r²SCAN+rVV10 relaxation in our DFT code, with the learned potential PET-MAD choosing the steps, 2 runs (302 atoms): 612 to 679 s each on 16 vCPUs (AMD EPYC).", "a run of our DFT code that needed more memory, 2 runs (302 to 315 atoms): 191 to 257 s each on 16 vCPUs (AMD EPYC).", "r²SCAN+rVV10 single point in our DFT code, with a search for lower electronic states, 9 runs (302 to 315 atoms): 595 to 1,756 s each on 32 vCPUs (AMD EPYC, AMD EPYC 9755, Intel Xeon).", "r²SCAN+rVV10 single point in our DFT code, with a search for lower electronic states (302 atoms): 1,069 s on 16 vCPUs (AMD EPYC).", "search for the step's paths with the learned potential PET-MAD and D3(BJ), 2 runs (315 atoms): 7,033 to 7,388 s each on 16 vCPUs (AMD EPYC, Intel Xeon).", "r²SCAN+rVV10 relaxation in our DFT code, with the learned potential PET-MAD choosing the steps, 6 runs (302 to 315 atoms): 312 to 3,323 s each on 32 vCPUs (AMD EPYC, AMD EPYC 9755, Intel Xeon).", "r²SCAN+rVV10 relaxation of a molecule in our DFT code, with the learned potential PET-MAD choosing the steps (13 atoms): 19 s on 8 vCPUs (AMD EPYC).", "r²SCAN+rVV10 single point of a molecule in our DFT code, with a search for lower electronic states (13 atoms): 30 s on 8 vCPUs (AMD EPYC).", "a run of our DFT code that needed more memory, 4 runs (315 atoms): 1,508 to 7,255 s each on 32 vCPUs (Intel Xeon).", "r²SCAN+rVV10 search for saddles and their ends in our DFT code, with the learned potential PET-MAD choosing the steps, 2 runs (315 atoms): 17,635 to 25,925 s each on 60 vCPUs (AMD EPYC, Intel Xeon).", "r²SCAN+rVV10 relaxation in our DFT code, with the learned potential PET-MAD choosing the steps, 2 runs (315 atoms): 1,043 to 1,700 s each on 60 vCPUs (Intel Xeon).", "search for the lowest product with the learned potential PET-MAD and D3(BJ) (315 atoms): 833 s on 16 vCPUs (Intel Xeon).", "rev-vdW-DF2 single point of a molecule in our DFT code, with a search for lower electronic states (13 atoms): 15 s on 8 vCPUs (AMD EPYC).", "RPBE single point of a molecule in our DFT code, with a search for lower electronic states (13 atoms): 14 s on 8 vCPUs (AMD EPYC).", "HSE06-D3(BJ) single point of a molecule in our DFT code, with a search for lower electronic states (13 atoms): 25 s on 8 vCPUs (AMD EPYC).", "rev-vdW-DF2 single point in our DFT code, with a search for lower electronic states, 4 runs (302 to 315 atoms): 407 to 784 s each on 32 vCPUs (AMD EPYC, Intel Xeon).", "RPBE single point in our DFT code, with a search for lower electronic states, 3 runs (302 to 315 atoms): 328 to 492 s each on 32 vCPUs (AMD EPYC, Intel Xeon).", "HSE06-D3(BJ) single point in our DFT code, with a search for lower electronic states, 3 runs (302 to 315 atoms): 43 to 64 s each on one H200.", "RPBE single point in our DFT code, with a search for lower electronic states (315 atoms): 452 s on 16 vCPUs (AMD EPYC).", "r²SCAN+rVV10 force constants by finite differences in our DFT code (315 atoms): 5,236 s on 16 vCPUs (AMD EPYC).", "r²SCAN+rVV10 force constants by finite differences in our DFT code (13 atoms): 222 s on 8 vCPUs (AMD EPYC).", "r²SCAN+rVV10 force constants by finite differences in our DFT code, 3 runs (302 to 315 atoms): 2,362 to 4,466 s each on 32 vCPUs (AMD EPYC).", "HSE06-D3(BJ) single point in our DFT code, with a search for lower electronic states (315 atoms): 81 s on one H100."]}